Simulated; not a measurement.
{"formula": "TlYGeCl6", "space_group": "P312", "property": "Bader charges", "method": {"name": "r²SCAN+rVV10, with Bader's analysis of the density", "program": "our DFT code", "known_error": "In our tests on over 100 crystals, our DFT code's and VASP's mean charges of an element differed by 0.01 e in the median, and by about 0.3 e at most, in perchlorates, where our DFT code's match a calculation with all the electrons."}, "notes": ["A Bader charge is not an oxidation state: in a salt it's usually smaller, and in an alloy it also counts how the atoms share the space.", "Our own script averages the atoms' charges, and gives any maximum of the density on a bond between two like atoms of a non-metal or metalloid to those atoms.", "The values leave out spin–orbit coupling.", "The remaining notes are on the crystal's structure and ground state.", "The gap of a halide in r²SCAN+rVV10 is typically 25 to 35% too narrow, by our tests.", "With spin–orbit coupling a gap in r²SCAN+rVV10 is usually too narrow, so it needn't be nearer the real one than the gap without."], "structure": {"cell": {"a": 6.925, "c": 6.597}, "sites": [["Tl", "1a", 0, 0, 0], ["Y", "1d", "1/3", "2/3", 0.5], ["Ge", "1f", "2/3", "1/3", 0.5], ["Cl", "6l", 0.002, 0.376, 0.2712]], "relaxed_in": "r²SCAN+rVV10", "starting_structure": "a calculated one from the Alexandria database"}, "values": {"mean_charges_e": {"Tl": 0.79, "Y": 2.17, "Ge": 1.2, "Cl": -0.69}, "mean_basin_volumes_Å3": {"Tl": 32.6, "Y": 14.0, "Ge": 16.3, "Cl": 34.0}}, "ground_state": {"method": "r²SCAN+rVV10", "program": "our DFT code", "energy_above_hull_meV_per_atom": 53, "magnetic_order": "none"}, "notes_on_the_results": {"notes": ["The basins leave out 3% of the cell, where the density is under 0.001 electrons per bohr³."]}, "run_times": {"this_property": ["Our DFT code, r²SCAN+rVV10 single point with Bader charges (9 atoms, 150 k-points): 31 s on 4 vCPUs (Intel Xeon)."]}}